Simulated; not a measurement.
{"formula": "SnO2", "space_group": "Pa-3", "property": "point defect", "of": {"defect": "Sn vacancy"}, "method": {"name": "HSE06 supercell at one k-point, with the atoms held where r²SCAN left them after a search in PBEsol, and corrected for its size", "program": "VASP 6.6.1, with our DFT code for the band gap and the permittivities, and pydefect 0.10.1 for the correction"}, "notes": ["At a charge of −2 or above, the vacancy's holes can bond the anions around it in many ways. So further starting structures brought those anions together, or moved one towards the empty site. The most promising new structures, if any, were also relaxed in r²SCAN, and count where it finds them clearly lower. A still lower one isn't ruled out.", "Each charge's spin was chosen at a k-point that splits degenerate levels, and in PBEsol unless another came close there, so a higher one may be the true one. Only the nearest neighbours are listed, so longer bonds may be left out.", "The remaining notes are on the crystal's structure and ground state.", "The gap of an oxide of Zn, Cd, In or tetravalent Sn in r²SCAN is often half the real one."], "caution": "Some of these results are doubtful; see the notes after them.", "structure": {"cell": {"a": 5.101}, "sites": [["Sn", "4a", 0, 0, 0], ["O", "8c", 0.3397, 0.3397, 0.3397]], "relaxed_in": "r²SCAN", "starting_structure": "a calculated one from the Materials Project"}, "values": {"host_band_gap_eV": 2.57, "stable_charges": [4, 3, 2, 0, -2, -4], "further_charges_may_be_stable": true, "transition_levels": [{"charges": "+4/+3", "above_valence_band_eV": 1.14, "below_conduction_band_eV": 1.42}, {"charges": "+3/+2", "above_valence_band_eV": 1.25, "below_conduction_band_eV": 1.32}, {"charges": "+2/0", "above_valence_band_eV": 1.78, "below_conduction_band_eV": 0.79}, {"charges": "0/-2", "above_valence_band_eV": 1.99, "below_conduction_band_eV": 0.57}, {"charges": "-2/-4", "above_valence_band_eV": 2.19, "below_conduction_band_eV": 0.38}]}, "ground_state": {"method": "r²SCAN", "program": "our DFT code", "energy_above_hull_meV_per_atom": 99, "magnetic_order": "none"}, "notes_on_the_results": {"notes": ["Charges from +4 to −4 were calculated, in a supercell of 96 atoms whose images lie 10.2 Å apart. There, at one mean-value k-point, away from Γ, VASP relaxed 72 defect structures with PBEsol, and then, with r²SCAN, the best at each charge that the defect held. A relaxation stops, often at its first step in the second functional, once it is predicted to gain under 4 meV more in the first or 8 meV in the second, and that gain is counted. One that runs out of steps may have up to 50 meV left. The size correction (after Kumagai and Oba) uses a static permittivity of 21.", "VASP then ran HSE06 on nine of the defect's structures and on the perfect cell, with the atoms held. Those are the states that were stable in r²SCAN or might become so, and the hybrid hasn't tested any other charge. The valence-band top is the perfect cell's highest level, moved by r²SCAN's step from its k-point to the true top, and the gap of 2.6 eV is HSE06's by our DFT code. These values leave out spin–orbit coupling, which hardly changes the ground state's gap.", "As the Fermi level rises through the gap, the defect's charge goes from +4 to +3, then +2, then 0, then −2, then −4. (+4/+3) lies 1.14 eV above the valence-band top and 1.42 eV below the conduction-band bottom. (+3/+2) lies 1.25 eV above the valence-band top and 1.32 eV below the conduction-band bottom. (+2/0) lies 1.78 eV above the valence-band top and 0.79 eV below the conduction-band bottom. It takes more than one electron at once (negative U), and there the charge +1 lies 0.36 eV higher. (0/−2) lies 1.99 eV above the valence-band top and 0.57 eV below the conduction-band bottom. It takes more than one electron at once, but there the charge −1 lies 0.04 eV higher, so near that a negative U isn't shown. (−2/−4) lies 2.19 eV above the valence-band top and 0.38 eV below the conduction-band bottom. It takes more than one electron at once (negative U), and there the charge −3 lies 0.59 eV higher.", "Counting from the valence-band top, the study from r²SCAN's energies, in the same gap, has (+4/+3) at 1.04 eV; (+3/+2) at 1.27 eV; (+2/0) at 1.54 eV; (0/−4) at 2.13 eV.", "At a charge of −4, its 6 nearest O (at first 2.08 Å away) move about 0.1 Å outwards. At a charge of −2, one O atom nearby moves 1.1 Å, and then has 1 O at 1.48 Å. At a charge of 0, with two unpaired electrons and 57% of the atoms' spin on one O, one O atom nearby moves 2.3 Å, into the empty site, and then has 1 O at 1.30 Å. At a charge of +2, one O atom nearby moves 2.5 Å, and then has 1 O at 1.47 Å, while 2 other O atoms move 1.3 to 2.1 Å, and 5 atoms have between them formed 3 O–O bonds of 1.43 to 1.47 Å. At a charge of +3, with one unpaired electron and 88% of the atoms' spin on two O, one O atom nearby moves 2.3 Å, and then has 1 O at 1.44 Å, while 3 other O atoms move 1.2 to 2.1 Å, and 5 atoms have between them formed 3 O–O bonds of 1.31 to 1.44 Å.", "At a charge of 0, HSE06 leaves a force of 1.5 eV/Å, net of any in the perfect cell, on an atom, so that state might gain up to some tenths of an eV by relaxing.", "The charge +3 is stable by only 0.06 eV, which is within this method's error, so it may not be stable at all. HSE06 often makes so wide a gap too narrow, by a few tenths of an eV or, in the widest, by over 2 eV, so levels may lie further from one edge or both than is given, and one just inside the true gap may be missed.", "The remaining notes are on the crystal's structure and ground state.", "The crystal lies 99 meV per atom above another structure of this formula, one from the Materials Project in space group P4_2/mnm."], "on_the_method": {"known_error": "This sort of defect wasn't checked systematically, but donors' levels deeper than 0.1 eV were 0.3 eV from measured ones on average, and anion vacancies' 0.5 eV."}}, "run_times": {"this_property": ["Our DFT code, r²SCAN single point (12 atoms, 5×5×5 k-mesh): 7 s on 4 vCPUs (Intel Xeon).", "Our DFT code, HSE06 single point with band energies (12 atoms, 5×5×5 k-mesh, bands at 1 k-point): 22 s on 16 vCPUs (Intel Xeon).", "Our DFT code, r²SCAN single point with band energies (12 atoms, 128 k-points, bands at 4 k-points): 6 s on 4 vCPUs (Intel Xeon).", "Our DFT code, r²SCAN DFPT Γ-point phonons, permittivity and Born charges with their ground state (12 atoms, 108 k-points, further k-points of its own for the field's response): 27 s on 16 vCPUs (AMD EPYC).", "pydefect, finite-size charge corrections, 80 runs: 2 to 5 s each on 4 vCPUs, summing to 3.6 min.", "Its runs, timed or not, include those on the perfect crystal, and the semilocal search for the defect's structures."]}}